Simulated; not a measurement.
{"material": "amorphous B₆₃Si₂₀Ba₁₇ oxide", "nominal_atomic_percent": {"B": 25.05, "Ba": 6.76, "O": 60.24, "Si": 7.95}, "how_its_cells_were_made": "The learned potential PET-MAD-S 1.6 cooled 6 melts of about 101 atoms (starting temperature 3000 to 4200 K) at 82 to 120 K/ps, with its pressure corrected to DFT's, to 45% of their starting temperature, and then to 300 K in a few ps. VASP, in r²SCAN+rVV10 without spin, then relaxed each glass's atoms and volume at 0 K. Springs kept the hot anions from pairing. So fast a quench leaves more disorder than a real glass has, and the composition may really crystallise or unmix.", "caution": "Some of these results are doubtful; see the notes after them.", "cells": 6, "density": {"method": "The volume that VASP's r²SCAN+rVV10 gave after the learned potential's quench.", "known_error": "It was 4% from the measured density (root mean square) in 45 oxide glasses and dense films.", "g_per_cm3": 2.98}, "thermal_conductivity": {"method": "Calculated by the harmonic theory of Allen and Feldman, in r²SCAN+rVV10 without spin, by our plane-wave PAW DFT code. That relaxed each cell's atoms again at its volume, to 0.003 eV/Å, and found its force constants by perturbation theory, at 500 eV and Γ. They were interpolated to 4×4×4 wavevectors, with the long-ranged forces of the Born charges. A mode's diffusivity sums its couplings to the others by the heat flux, and we gave that sum's delta function a Gaussian's standard deviation of 1.7 to 1.8 meV, which is four spacings of the lower half of the modes. The modes have Bose–Einstein statistics, and the structure is frozen at every temperature. Anharmonicity, the long free paths of sound waves, any electrons' heat and a film's interfaces are left out.", "known_error": "It usually reads low, and it failed its check on films. For about 55 bulk oxide glasses at room temperature, it gave a median 0.8 of the measured value, and 0.65 to 1.1 for eight in ten. About a quarter of those were measured as diffusivities, which we multiplied by our own heat capacities. For 19 oxide and nitride films the median was 0.8 too, but that range was 0.5 to 1.6, and it predicted the changes between one laboratory's films no better than assuming none. In–Zn and In–Ga–Zn oxides read 0.45 to 0.75, and no oxide of Hf or Zr could be checked. Other temperatures are nearly unchecked, and the cold values can be much lower still, as Si₃N₄'s was at 100 K.", "numerical_tests": "In tests on three to fourteen oxide cells each, other k-points, a higher cutoff or HSE06 moved the value at 300 K by under 2%. Twice the atoms moved Al₂O₃'s by 2%, and SiO₂'s by −1 ± 8%. VASP's force constants, with our own sum, agreed within 3% in two cells.", "cautions": ["Some of these results are doubtful; see the notes after them."], "at_300_k_w_per_m_k": 0.543, "its_standard_error_over_the_cells": 0.03, "by_cell_at_300_k_w_per_m_k": {"1": 0.516, "2": 0.442, "3": 0.589, "4": 0.667, "5": 0.545, "6": 0.501}, "thermal_diffusivity_at_300_k_mm2_per_s": 0.306, "by_temperature_w_per_m_k": {"100 K": 0.296, "150 K": 0.383, "200 K": 0.448, "250 K": 0.5, "300 K": 0.543, "400 K": 0.609, "500 K": 0.655, "600 K": 0.688}, "notes_on_the_results": {"cautions": ["In cells 2 and 3, some interpolated modes away from Γ are imaginary, and are left out."]}}, "minimum_thermal_conductivity": {"method": "Cahill and Pohl's formula, for comparison, with the speeds of sound from Voigt's averages of VASP's r²SCAN+rVV10 elastic constants. For those a learned potential proposed how the ions follow a strain.", "known_error": "For about 75 oxides and nitrides, the value at 300 K was a median 1.0 times the measured one, and 0.7 to 1.6 for eight in ten. Such cells' Young's moduli average about a fifth under the measured ones, so the speeds are probably a tenth low.", "longitudinal_and_transverse_speeds_km_per_s": [4.15, 2.21], "at_300_k_w_per_m_k": 0.78, "at_high_temperature_w_per_m_k": 0.84}, "thermodynamics": {"method": "Our harmonic sums over the same r²SCAN+rVV10 modes of our DFT code, at constant volume.", "known_error": "They weren't checked against measurements. They leave out anharmonicity, expansion, the glass transition and the configurational entropy.", "heat_capacity_j_per_g_k": {"100 K": 0.251, "150 K": 0.354, "200 K": 0.444, "250 K": 0.524, "300 K": 0.593, "400 K": 0.705, "500 K": 0.786, "600 K": 0.844}, "vibrational_entropy_at_300_k_j_per_k_and_mole_of_atoms": 15.6, "zero_point_energy_mev_per_atom": 112.0}, "vibrations": {"method": "Our sums over the same harmonic r²SCAN+rVV10 modes and Allen–Feldman diffusivities of our DFT code, with the cells pooled. A participation ratio is 1 where all atoms share a mode's energy equally.", "known_error": "They weren't checked against measurements. In four cells of various glasses, VASP's wavenumbers agreed within about 5 cm⁻¹ (root mean square). So small a cell describes the lowest band poorly, and overstates a localised mode's participation ratio.", "columns": ["per cent of the modes", "their mean diffusivity in mm²/s", "per cent of the conductivity at 300 K", "their mean participation ratio at Γ", "per cent of the infrared intensity at Γ, by the Born charges of every cell"], "by_wavenumber_per_cm": {"0 to 100": [10.2, 0.503, 29.1, 0.2, 0.5], "100 to 200": [12.7, 0.344, 24.2, 0.32, 1.5], "200 to 300": [9.2, 0.3, 14.2, 0.34, 1.1], "300 to 400": [7.8, 0.267, 9.6, 0.34, 1.6], "400 to 500": [7.6, 0.249, 7.5, 0.35, 2.4], "500 to 600": [7.1, 0.207, 4.9, 0.33, 3.1], "600 to 700": [7.9, 0.168, 3.6, 0.24, 3.3], "700 to 800": [6.6, 0.168, 2.4, 0.25, 3.7], "800 to 900": [4.6, 0.182, 1.4, 0.22, 6.4], "900 to 1000": [4.5, 0.151, 0.9, 0.17, 9.7], "1000 to 1100": [5.0, 0.18, 0.9, 0.17, 13.0], "1100 to 1200": [4.3, 0.141, 0.4, 0.15, 11.0], "1200 to 1300": [2.8, 0.143, 0.2, 0.11, 12.7], "1300 to 1400": [4.1, 0.189, 0.3, 0.11, 15.5], "1400 to 1500": [4.1, 0.258, 0.3, 0.13, 12.1], "1500 to 1600": [1.2, 0.142, 0.0, 0.05, 2.3], "1600 to 1700": [0.1, 0.0, 0.0, 0.03, 0.0], "1900 to 2000": [0.1, 0.007, 0.0, 0.02, 0.2]}}, "dielectric_response": {"method": "Perturbation theory in r²SCAN+rVV10 by our DFT code, on a shifted 2×2×2 mesh, with the ions' part from the harmonic modes at Γ. One soft mode can dominate that part in a cell, so these are medians over every cell.", "known_error": "These weren't themselves checked against measurements. In 356 oxide cells both constants were a median 2% above those of a method in VASP, whose static constant erred by about 25% against measured oxides. That one was 1.6 to 1.8 times too high for five of nine films with much La or Zr, and only 0.4 to 0.6 of the four highest measured constants, those of Nb₂O₅, SrTa₂O₆, LaLuO₃ and a bismuth borate.", "electronic_dielectric_constant": 2.47, "static_dielectric_constant": 6.38, "mean_born_charges_e": {"B": 2.23, "Ba": 2.62, "O": -1.65, "Si": 3.24}}, "notes_on_the_results": {"caution": ["In these cells, as last relaxed in r²SCAN+rVV10 by our DFT code, boron has only two neighbours within 2 Å at 1 of 152 sites. The learned potential's fast quench often leaves such atoms, which a real glass needn't have. In r²SCAN+rVV10, cells with them typically have a harmonic mode at 1,800 to 2,100 cm⁻¹, which cells without them lack."]}, "run_times": ["r²SCAN+rVV10 relaxation, perturbation theory with a field and Allen–Feldman sums in our DFT code, 6 runs (96 to 103 atoms): 369 to 461 s each on 16 vCPUs (AMD EPYC)."]}